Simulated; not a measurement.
{"formula": "Tl3NdSb2Se6", "space_group": "C2/m", "property": "band gap", "method": {"name": "HSE06, without phonons or spin–orbit coupling, but for the values that name the coupling", "program": "our DFT code", "known_error": "In our tests on six semiconductors with 4f electrons in the core, HSE06's gap was narrower than the measured one, mostly an edge of absorption, by 0.35 eV on average and by up to 0.6."}, "notes": ["Real 4f levels can lie within the gap, and absorb light below it.", "Coordinates of k are in the reciprocal axes of the conventional cell.", "The remaining notes are on the crystal's structure and ground state.", "Nd is calculated as trivalent, with its 4f electrons held in the core, so their moment and levels are left out. Its PAW file is pslibrary's, regenerated with an added f projector that was set by agreement with VASP.", "The ground state's values with spin–orbit coupling are our DFT code's without it, plus the changes that VASP finds in r²SCAN, since our DFT code can't add it with our PAW files that hold 4f electrons in the core."], "caution": "The crystal's structure or ground state is in some doubt; see the notes after the results.", "values": {"band_gap_eV": 1.14, "gap_type": "indirect", "valence_top_at": "zone-boundary point k = (0, 0, 0.5)", "conduction_bottom_at": "zone-boundary point k = (0, 1, 0)", "least_direct_gap_eV": 1.33, "least_direct_gap_at": "zone-boundary point k = (0, 1, 0)", "band_gap_with_spin_orbit_eV": 0.99, "least_direct_gap_with_spin_orbit_eV": 1.19}, "structure": {"cell": {"a": 7.293, "b": 12.608, "c": 7.941, "beta": 107.76}, "sites": [["Tl", "2a", 0, 0, 0], ["Tl", "4g", 0, 0.3369, 0], ["Nd", "2d", 0, 0.5, 0.5], ["Sb", "4h", 0, 0.1664, 0.5], ["Se", "4i", 0.228, 0, 0.7088], ["Se", "8j", 0.2421, 0.3298, 0.7138]], "relaxed_in": "r²SCAN+rVV10", "starting_structure": "a calculated one from the Alexandria database"}, "ground_state": {"method": "r²SCAN+rVV10", "program": "our DFT code", "energy_above_hull_meV_per_atom": 8, "band_gap_eV": 0.9, "band_gap_with_spin_orbit_eV": 0.75, "magnetic_order_without_4f_moments": "none"}, "notes_on_the_results": {"notes": ["The gap with spin–orbit coupling is HSE06's, less the 0.15 eV that the coupling takes from the gap in VASP's r²SCAN on this structure. That is only an estimate, and may be too wide, since VASP's band edges weren't searched for. The least direct gap with it is estimated in the same way. The coupling can't be added in our DFT code, since our PAW files with 4f electrons in the core are only scalar-relativistic.", "The remaining notes are on the crystal's structure and ground state.", "The ground state's band edges weren't searched for again with spin–orbit coupling, so its gap with that may be too wide."]}, "run_times": {"this_property": ["Our DFT code, HSE06 single point with band energies (12 atoms, 45 k-points, bands at 6 k-points): 7.0 min on 16 vCPUs (Intel Xeon)."]}}